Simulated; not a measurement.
{"formula": "Sr2Mn3O8", "space_group": "C2/m", "property": "dielectric response", "method": {"name": "r²SCAN+U (U = 1.7 eV on Mn) finite displacements for the vibrations and the Born charges, by forces and Berry phases, and HSE06 perturbation theory for the electronic permittivity, at 0 K, in its magnetic order and averaged over that order's domains", "program": "dft", "known_error": "In our tests of this method on magnetic insulators in which HSE06 gave a value, most of them with a U, the electronic permittivity was typically 5% from the measured one (12 crystals, whose mean errors reached 10%), and the static one typically 7% (15, many measured at room temperature, whose mean errors reached 21%)."}, "notes": ["Perturbation theory here doesn't take r²SCAN with spin, so the electronic permittivity is HSE06's, on the same structure.", "The indices and the reflectance, at normal incidence, hold well below the gap and above the vibrations, and the polarisability is by Clausius and Mossotti's relation. A single permittivity is a mean over directions, and the single index and the reflectance follow from the mean electronic permittivity. The principal indices are listed lowest first, and the birefringence is their spread.", "Tensors have x along a and y in the plane of a and b, and a Born tensor is that of the atom at its site's listed position, with a row for each direction of the field. An element's sites are numbered in the structure's order.", "The listed frequencies are harmonic, at Γ and transverse, with each degenerate set given once. Stability away from Γ wasn't calculated.", "The remaining notes are on the crystal's structure and ground state.", "In our tests on oxides, the gap in r²SCAN with a U missed measured ones by 0.5 eV on average, and was about as often too wide as too narrow.", "r²SCAN+U can choose the wrong magnetic order, or give one to a crystal that really has none."], "values": {"static_permittivity": 13.2, "electronic_permittivity": 4.83, "ionic_permittivity": 8.36, "refractive_index": 2.2, "principal_refractive_indices": [1.898, 2.318, 2.348], "birefringence": 0.45, "reflectance_below_the_gap": 0.14, "electronic_polarisability_Å3_per_formula_unit": 21.8, "static_permittivity_tensor": [[9.08, 0, -1.85], [0, 16.9, 0], [-1.85, 0, 13.6]], "electronic_permittivity_tensor": [[3.76, 0, -0.5], [0, 5.51, 0], [-0.5, 0, 5.22]], "born_charges_e": [{"site": "Sr", "mean": 2.72, "tensor": [[3.48, 0, 0.46], [0, 2.25, 0], [0.6, 0, 2.43]]}, {"site": "Mn1", "mean": 3.95, "tensor": [[3.01, 0, -1.88], [0, 3.59, 0], [-2.99, 0, 5.26]]}, {"site": "Mn2", "mean": 3.92, "tensor": [[1.52, 0, -0.52], [0, 5.76, 0], [0.03, 0, 4.49]]}, {"site": "O1", "mean": -2.2, "tensor": [[-1.31, 0, 0.28], [0, -2.68, 0], [0.13, 0, -2.61]]}, {"site": "O2", "mean": -2.09, "tensor": [[-1.73, 0, 0.46], [0, -3.48, 0], [0.37, 0, -1.06]]}, {"site": "O3", "mean": -2.17, "tensor": [[-1.74, -0.63, 0.13], [-0.72, -1.82, 0.38], [0.19, 0.55, -2.94]]}], "infrared_active_frequencies_cm-1": [144, 154, 195, 243, 275, 330, 332, 367, 386, 403, 438, 482, 492, 562, 564, 600, 607, 626], "permittivity_that_each_adds": [0.44, 0.27, 0.96, 0.3, 1.08, 0.3, 0.26, 0.46, 1.18, 0.65, 0.42, 0.69, 0.67, 0.2, 0.13, 0.01, 0.21, 0.12], "other_optical_frequencies_cm-1": [148, 151, 155, 223, 259, 271, 313, 378, 386, 428, 437, 473, 499, 560, 566, 573, 635, 669], "highest_polar_longitudinal_frequency_cm-1": 718}, "structure": {"cell": {"a": 11.607, "b": 5.912, "c": 5.023, "beta": 109.32}, "sites": [["Sr", "4i", 0.2769, 0, 0.8282], ["Mn", "2a", 0, 0, 0], ["Mn", "4h", 0, 0.2578, 0.5], ["O", "4i", 0.0915, 0, 0.3971], ["O", "4i", 0.4006, 0, 0.5274], ["O", "8j", 0.0928, 0.2198, 0.8845]], "relaxed_in": "r²SCAN+U (U = 1.7 eV on Mn)", "starting_structure": "a calculated one from the Alexandria database"}, "ground_state": {"method": "r²SCAN+U", "program": "dft", "energy_above_hull_meV_per_atom": 17, "magnetic_order": "antiferromagnetic"}, "notes_on_the_results": {"notes": ["Of the 8.36 that the ions add to the mean permittivity, 1.18 comes from the vibration at 386 cm⁻¹ (kinetic energy 71% O and 29% Mn), 1.08 from that at 275 cm⁻¹ (76% Mn and 21% O) and 0.96 from that at 195 cm⁻¹ (47% Sr, 35% O and 18% Mn). The lowest vibration that adds 0.1 or more is at 144 cm⁻¹ (57% Sr, 28% Mn and 15% O), and adds 0.44. The polar vibrations' mean frequency, weighted by what each adds and taken over inverse squares, is 279 cm⁻¹.", "The lowest optical vibration's kinetic energy is 57% Sr, 28% Mn and 15% O, and the highest one's 97% O.", "The structure's symmetry forbids piezoelectricity.", "For comparison, the crystal was relaxed again and calculated wholly in PBEsol, with a U of 3.9 eV on Mn. Its volume there is 0.6% smaller. Its gap on the k-mesh is then 1.60 eV. That gives a mean electronic permittivity of 5.60 and a static one of 13.2, with the lowest vibration at 143 cm⁻¹. That relaxation, and any run in PBEsol with phonons or Berry phases, count in this record's times, but not in its values."]}, "run_times": {"this_property": ["r²SCAN+U finite-difference Γ-point phonons with their ground state (26 atoms, 60 k-points, spin-polarised): 13 min on 16 vCPUs (AMD EPYC).", "r²SCAN+U single point with Berry-phase polarisation, 40 runs (26 atoms, 90 k-points, spin-polarised): 21 to 60 s each on 16 vCPUs (AMD EPYC), summing to 32 min.", "HSE06 single point (26 atoms, 16 k-points, spin-polarised): 33 s on 16 vCPUs (AMD EPYC).", "HSE06 DFPT permittivity and Born charges with their ground state (26 atoms, 16 k-points, further k-points of its own for the field's response, spin-polarised): 8.7 min on 32 vCPUs (AMD EPYC).", "PBEsol+U single point, 2 runs (26 atoms, spin-polarised): 9 s (32 k-points) and 26 s (140 k-points) on 16 vCPUs (AMD EPYC).", "PBEsol+U relaxation (26 atoms, 32 k-points, spin-polarised, 6 steps): 17 s on 16 vCPUs (AMD EPYC).", "PBEsol+U single point with band energies, 3 runs (26 atoms, 140 k-points, spin-polarised): from 29 s (bands at 15 k-points) to 50 s (bands at 135 k-points) on 16 vCPUs (AMD EPYC), summing to 1.8 min.", "PBEsol+U DFPT Γ-point phonons, permittivity and Born charges with their ground state (26 atoms, 60 k-points, further k-points of its own for the field's response, spin-polarised): 4.2 min on 16 vCPUs (AMD EPYC).", "Together these used 19 vCPU-hours."]}}